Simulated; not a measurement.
{"formula": "Na2CrF4", "space_group": "P2_1/c", "property": "phonon spectrum", "method": {"name": "harmonic phonons by finite displacements in r²SCAN+U", "program": "The DFT code for the forces and phonopy 4.13 for the interpolation, with our own scripts for the force constants and sums", "known_error": "In our tests of r²SCAN on magnetic insulators, mostly with a U, the highest optical frequency at Γ, without any longitudinal shift, was typically 1% from the measured one and at worst 35% (17 crystals), and the entropy, which lacks the spins' part, up to 22% too low (4)."}, "notes": ["The force constants are from frozen waves at 8 distinct wavevectors, on a superlattice that is at least 6 Å across.", "The LO–TO splitting is from Born charges and ε∞ found by perturbation theory with PBEsol+U, on the crystal as relaxed in PBEsol+U, with a U of 2.8 eV on Cr, so the longitudinal modes and the highest frequency are less sure than the rest.", "The optical frequencies at Γ are without the shift of the longitudinal modes.", "On a superlattice under 10 Å across the displacements may be off by 5% or more, since it has few of the long waves on which they rest.", "The sums over the modes are given whether or not the crystal survives to each temperature, and leave out anharmonicity, thermal expansion and the spins' part.", "An instability between the calculated wavevectors could be missed, as could a weak one to a uniform strain.", "The Debye temperature is that of a Debye spectrum with the same mean frequency, and can lie far from the usual one, which rests on the sound waves.", "The dispersion's lines are in the reciprocal axes of the conventional cell, and run from Γ up to the wave that doubles the primitive cell. A point with * is interpolated, which is least sure for the lowest branches, and can make a real mode imaginary. At ζ = 0 the longitudinal modes have their shift for that direction. On a superlattice under 10 Å across, a low mode with * can be off by half or more, as one was in our test of HfVGe.", "Wavevectors q are in the reciprocal axes of the conventional cell.", "The remaining notes are on the crystal's structure and ground state.", "In our tests on five chlorides and bromides, the gap in r²SCAN with a U was up to 1.5 eV too narrow. We have tested no fluoride, whose gap may be several eV too narrow.", "r²SCAN+U can choose the wrong magnetic order, or give one to a crystal that really has none."], "caution": "The crystal's structure or ground state is in some doubt; see the notes after the results.", "structure": {"cell": {"a": 3.357, "b": 9.36, "c": 5.641, "beta": 92.77}, "sites": [["Na", "4e", 0.4874, 0.1822, 0.5783], ["Cr", "2a", 0, 0, 0], ["F", "4e", 0.0072, 0.6958, 0.6321], ["F", "4e", 0.4307, 0.0486, 0.2416]], "relaxed_in": "r²SCAN+U (U = 1 eV on Cr)", "starting_structure": "a measured one from the Crystallography Open Database"}, "values": {"has_imaginary_modes": false, "highest_frequency_cm-1": 548, "optical_frequencies_at_gamma_cm-1": [85, 87, 103, 105, 119, 127, 146, 148, 150, 150, 160, 173, 175, 182, 188, 188, 195, 201, 209, 210, 215, 215, 221, 248, 263, 265, 278, 290, 291, 302, 304, 363, 394, 444, 444, 448, 464, 484, 522], "highest_longitudinal_frequency_at_gamma_cm-1": 548, "frequencies_at_zone_boundary_cm-1": {"q = (0, 1/2, 0)": [45, 45, 57, 57, 79, 79, 128, 128, 130, 130, 149, 149, 153, 153, 179, 179, 185, 185, 198, 198, 201, 201, 213, 213, 228, 228, 270, 270, 274, 274, 292, 292, 304, 304, 379, 379, 447, 447, 458, 458, 538, 538], "q = (1/2, 0, 0)": [63, 96, 117, 125, 126, 126, 136, 138, 146, 148, 159, 170, 178, 183, 187, 190, 195, 195, 204, 206, 212, 221, 228, 230, 237, 239, 242, 253, 260, 267, 298, 303, 304, 315, 353, 377, 434, 447, 469, 472, 477, 489], "q = (0, 0, 1/2)": [67, 67, 76, 76, 98, 98, 112, 112, 132, 132, 143, 143, 145, 145, 170, 170, 189, 189, 194, 194, 210, 210, 219, 219, 235, 235, 241, 241, 269, 269, 297, 297, 311, 311, 377, 377, 450, 450, 483, 483, 508, 508], "q = (0, 1/2, 1/2)": [68, 68, 87, 87, 90, 90, 114, 114, 120, 120, 142, 142, 159, 159, 171, 171, 186, 186, 196, 196, 204, 204, 223, 223, 232, 232, 236, 236, 269, 269, 304, 304, 306, 306, 388, 388, 454, 454, 460, 460, 518, 518], "q = (1/2, 1/2, 1/2)": [81, 81, 114, 114, 133, 133, 134, 134, 160, 160, 175, 175, 178, 178, 179, 179, 199, 199, 215, 215, 220, 220, 228, 228, 235, 235, 248, 248, 270, 270, 293, 293, 306, 306, 370, 370, 443, 443, 458, 458, 479, 479], "q = (1/2, 0, 1/2)": [87, 87, 102, 102, 129, 129, 149, 149, 164, 164, 166, 166, 178, 178, 186, 186, 192, 192, 212, 212, 215, 215, 231, 231, 236, 236, 255, 255, 268, 268, 290, 290, 308, 308, 372, 372, 440, 440, 458, 458, 480, 480], "q = (1/2, 1/2, 0)": [95, 95, 110, 110, 122, 122, 130, 130, 153, 153, 173, 173, 175, 175, 183, 183, 201, 201, 209, 209, 217, 217, 226, 226, 237, 237, 252, 252, 260, 260, 298, 298, 311, 311, 364, 364, 439, 439, 474, 474, 482, 482]}, "dispersion_cm-1": {"(ζ, 0, 0)": {"ζ = 0": [0, 0, 0, 85, 87, 103, 105, 119, 129, 146, 148, 150, 160, 160, 173, 175, 182, 188, 188, 195, 201, 209, 213, 215, 215, 248, 256, 263, 269, 278, 290, 302, 304, 335, 363, 394, 444, 444, 464, 484, 499, 529], "ζ = 1/4*": [60, 70, 80, 91, 108, 117, 122, 126, 148, 156, 159, 172, 174, 176, 181, 184, 185, 186, 190, 203, 209, 211, 216, 227, 233, 247, 247, 257, 262, 263, 294, 299, 306, 326, 365, 371, 436, 440, 472, 482, 491, 505], "ζ = 1/2": [63, 96, 117, 125, 126, 126, 136, 138, 146, 148, 159, 170, 178, 183, 187, 190, 195, 195, 204, 206, 212, 221, 228, 230, 237, 239, 242, 253, 260, 267, 298, 303, 304, 315, 353, 377, 434, 447, 469, 472, 477, 489]}, "(0, ζ, 0)": {"ζ = 0": [0, 0, 0, 87, 91, 105, 106, 119, 127, 146, 150, 151, 151, 160, 173, 182, 184, 188, 188, 195, 209, 210, 213, 215, 221, 232, 263, 265, 274, 278, 290, 291, 302, 310, 363, 394, 444, 448, 458, 464, 522, 548], "ζ = 1/4*": [23, 29, 41, 68, 82, 108, 112, 120, 129, 143, 148, 150, 150, 159, 175, 179, 185, 186, 191, 198, 205, 207, 213, 214, 222, 232, 266, 268, 273, 277, 291, 291, 302, 308, 368, 390, 444, 448, 458, 461, 528, 545], "ζ = 1/2": [45, 45, 57, 57, 79, 79, 128, 128, 130, 130, 149, 149, 153, 153, 179, 179, 185, 185, 198, 198, 201, 201, 213, 213, 228, 228, 270, 270, 274, 274, 292, 292, 304, 304, 379, 379, 447, 447, 458, 458, 538, 538]}, "(0, 0, ζ)": {"ζ = 0": [0, 0, 0, 85, 87, 103, 105, 122, 128, 146, 148, 150, 153, 160, 173, 175, 182, 188, 188, 195, 201, 209, 215, 215, 221, 242, 248, 263, 273, 278, 290, 302, 304, 322, 363, 394, 444, 444, 464, 484, 504, 529], "ζ = 1/4*": [35, 44, 77, 89, 92, 93, 99, 114, 130, 140, 145, 145, 145, 162, 162, 178, 185, 186, 196, 198, 200, 208, 209, 223, 233, 240, 241, 262, 267, 268, 293, 299, 310, 317, 370, 384, 446, 449, 470, 492, 498, 522], "ζ = 1/2": [67, 67, 76, 76, 98, 98, 112, 112, 132, 132, 143, 143, 145, 145, 170, 170, 189, 189, 194, 194, 210, 210, 219, 219, 235, 235, 241, 241, 269, 269, 297, 297, 311, 311, 377, 377, 450, 450, 483, 483, 508, 508]}}, "density_of_states": {"bin_width_cm-1": 40, "percent_of_modes": [0, 4, 10, 13, 18, 16, 10, 10, 1, 4, 2, 7, 4, 1]}, "mean_frequency_cm-1": 239, "mean_frequency_by_element_cm-1": {"Na": 191, "Cr": 244, "F": 262}, "debye_temperature_of_the_mean_frequency_K": 459, "widest_gap_cm-1": 36, "branch_groups": [{"branches": 36, "range_cm-1": [0, 398], "kinetic_energy_percent": {"F": 55, "Na": 33, "Cr": 12}}, {"branches": 6, "range_cm-1": [434, 548], "kinetic_energy_percent": {"F": 71, "Cr": 27}}], "zero_point_energy_meV_per_atom": 44.5, "vibrational_free_energy_meV_per_atom": {"50 K": 44, "100 K": 42, "200 K": 29, "298 K": 6, "600 K": -104, "1000 K": -308}, "vibrational_entropy_J_per_K_mol_atoms": {"50 K": 1.7, "100 K": 7.0, "200 K": 17.9, "298 K": 26.2, "600 K": 42.5, "1000 K": 54.9}, "isochoric_heat_capacity_J_per_K_mol_atoms": {"50 K": 4.2, "100 K": 11.7, "200 K": 19.3, "298 K": 22.0, "600 K": 24.1, "1000 K": 24.6}, "isochoric_specific_heat_at_298_K_J_per_g_K": 0.884, "mean_on_site_force_constant_N_per_m": {"Na": 55, "Cr": 259, "F": 93}, "rms_displacement_along_one_axis_at_298_K_Å": {"Na": 0.124, "Cr": 0.097, "F": 0.121}, "rms_displacement_along_one_axis_at_0_K_Å": {"Na": 0.067, "Cr": 0.046, "F": 0.067}, "rms_displacement_by_axis_at_298_K_Å": {"Na": {"a": 0.121, "b": 0.139, "c": 0.11}, "Cr": {"a": 0.093, "b": 0.097, "c": 0.102}, "F": {"a": 0.122, "b": 0.123, "c": 0.119}}}, "ground_state": {"method": "r²SCAN+U", "program": "dft", "energy_above_hull_meV_per_atom": 68, "magnetic_order": "ferromagnetic", "kind_of_order_is_decided_in_this_method": false}, "notes_on_the_results": {"notes": ["The zone's boundary is listed only where a wave doubles the cell. The softest mode there has 44% of its kinetic energy on F, 28% on Cr and 28% on Na.", "The forces are those of its calculated ferromagnetic order at 0 K.", "The remaining notes are on the crystal's structure and ground state.", "The lowest calculated mixture of competing phases rests on the fitted energy of Cr, with which that metal's compounds are usually off by 0.1 eV for each of its atoms, and seldom by over 0.3. Alloys and other metal-rich compounds of Cr are left out in r²SCAN+U, and one of them might lower the mixture.", "The magnetic order is undecided, since the lowest states are too close to rank with confidence."]}, "run_times": {"this_property": ["r²SCAN+U single point, 105 runs (spin-polarised): from 14 s (14 atoms, 160 k-points) to 95 s (28 atoms, 80 k-points) on 16 vCPUs, summing to 62 min.", "PBEsol+U single point, 4 runs (14 atoms, spin-polarised): from 7 s (36 k-points, light settings) to 13 s (48 k-points) on 4 vCPUs (AMD EPYC), summing to 36 s.", "PBEsol+U single point (14 atoms, 216 k-points, spin-polarised): 10 s on 16 vCPUs (AMD EPYC).", "PBEsol+U search for the lowest filling of the orbitals, 2 runs (14 atoms, 20 k-points, spin-polarised, light settings): 5 to 7 s each on 4 vCPUs (AMD EPYC).", "PBEsol+U relaxation (14 atoms, 48 k-points, spin-polarised, 5 steps): 9 s on 16 vCPUs (AMD EPYC).", "PBEsol+U single point with band energies, 2 runs (14 atoms, 216 k-points, spin-polarised): 11 s (bands at 25 k-points) and 21 s (bands at 129 k-points) on 16 vCPUs (AMD EPYC).", "PBEsol+U DFPT permittivity and Born charges with their ground state (14 atoms, 80 k-points, further k-points of its own for the field's response, spin-polarised): 29 s on 16 vCPUs (AMD EPYC).", "phonopy, phonon spectrum and thermal properties from given force constants (14 atoms): 5 s on 4 vCPUs (AMD EPYC).", "phonopy, phonon density of states from given force constants (14 atoms): 3 s on 4 vCPUs (AMD EPYC).", "phonopy, phonon dispersion from given force constants (14 atoms): 2 s on 4 vCPUs (AMD EPYC).", "Together these used 17 vCPU-hours."]}}